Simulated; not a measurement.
{"formula": "In(TeO3)F", "space_group": "P2_1/c", "property": "vacancy", "of": {"defect": "Te vacancy", "charge": 0}, "method": {"name": "r²SCAN+rVV10 supercell, relaxed in a fixed cell", "program": "dft", "known_error": "In 25 pure metals the vacancy's energy was 0.3 eV from the measured one on average and up to 1.1 eV off, and five vacancies other than O's in compounds with a gap were 0.2 to 1.1 eV too low; no alloy or metallic compound was checked, and of magnetic compounds only two oxides, whose O vacancies were 0.3 and 0.9 eV too high."}, "notes": ["It is in a supercell of 96 atoms that repeats every 11.2 Å.", "In the compound the chemical potential of Te is at most its element's, and wherever it is lower, the vacancy costs less by as much.", "Only the neutral defect was calculated, though in a crystal with a gap a charged one may cost less.", "The values leave out spin–orbit coupling.", "The remaining notes are on the crystal's structure and ground state.", "The gap in r²SCAN+rVV10 is typically 20 to 30% too narrow, by our tests."], "caution": "Some of these results are doubtful; see the notes after them.", "values": {"formation_energy_with_its_atom_put_in_its_element_eV": 6.96, "element_as": "trigonal Te (space group P3_121)", "change_of_net_moment_muB": 0.0}, "structure": {"cell": {"a": 8.135, "b": 5.359, "c": 7.87, "beta": 88.37}, "sites": [["In", "4e", 0.1379, 0.2276, 0.3238], ["Te", "4e", 0.2974, 0.706, 0.1359], ["O", "4e", 0.0988, 0.5994, 0.668], ["O", "4e", 0.161, 0.0766, 0.5695], ["O", "4e", 0.2707, 0.5656, 0.3576], ["F", "4e", 0.3777, 0.051, 0.2781]], "relaxed_in": "r²SCAN+rVV10", "starting_structure": "a measured one from the Crystallography Open Database"}, "ground_state": {"method": "r²SCAN+rVV10", "program": "dft", "energy_above_hull_meV_per_atom": 0, "magnetic_order": "none"}, "notes_on_the_results": {"notes": ["Those differ slightly, which adds to the error of any difference between the runs, and can by itself fail a check.", "With no atom moved, it would take 12.54 eV in a run without spin, and perhaps far less with spin.", "Relaxing moves the nearest atoms: 3 O by between 1.22 Å inwards and 0.01 Å outwards; 1 F by 0.16 Å outwards. That counts only the distance from the site, and the whole move is up to 1.75 Å. The distances that shorten by 0.4 Å or more, to under 3.6 Å, are 1 O–O from 2.58 to 1.43 Å, 1 O–O from 2.74 to 1.47 Å, 1 In–O from 3.03 to 2.61 Å, 1 In–O from 3.76 to 3.02 Å, 1 In–O from 3.72 to 3.20 Å, 1 In–O from 4.64 to 3.27 Å and 2 more, which may include new bonds.", "The crystal's gap in r²SCAN+rVV10 is 3.98 eV, and the vacancy leaves 2.0 electrons in it, about 0.7 eV above the valence band. Its empty levels lie down to about 0.2 eV under the conduction band.", "A learned potential (PET-OMat) gave DFT its first guess, and found no other low minimum by pushing the atoms around this vacancy. Ten further starting structures for DFT had a new bond or two between the vacancy's anions, or one anion moved into the empty site. One of the second kind gave the lowest form. Also relaxed: the same site from its first guess, 0.03 eV higher (its largest move is O's 1.84 Å and its shortest new contact is O–O at 1.22 Å); the same site from a starting structure with bonded anions, 0.43 eV higher (its largest move is O's 1.70 Å, its shortest new contact is O–O at 1.42 Å and its highest filled level lies about 0.9 eV above the valence band); the same site from a starting structure with an anion in the empty site, 0.60 eV higher (its largest move is O's 1.98 Å, its shortest new contact is O–O at 1.42 Å and its highest filled level lies about 1.0 eV above the valence band); the same site from the undistorted crystal, 0.89 eV higher; the same site from a starting structure with bonded anions, 1.35 eV higher; the same site from a starting structure with an anion in the empty site, 2.16 eV higher; the same site from a starting structure with bonded anions, 2.39 eV higher; the same site from a starting structure with bonded anions, 2.75 eV higher."]}, "run_times": {"this_property": ["The learned potential PET-OMat, relaxations of a supercell with a vacancy (95 atoms, 1 defect position): 2.3 min on 16 vCPUs (AMD EPYC).", "r²SCAN+rVV10 relaxation in a fixed cell, 15 runs (6 k-points): from 63 s (96 atoms, 6 steps) to 11 min (95 atoms, spin-polarised, 14 steps) on 16 vCPUs (Intel Xeon), summing to 53 min.", "r²SCAN+rVV10 single point, 29 runs: from 13 s (24 atoms, 64 k-points) to 2.8 min (95 atoms, 16 k-points, spin-polarised) on 16 vCPUs, summing to 41 min.", "r²SCAN+rVV10 single point (24 atoms, 24 k-points): 6 s on 4 vCPUs (AMD EPYC).", "r²SCAN+rVV10 single point, 2 runs (95 atoms, 6 k-points, spin-polarised): 4.0 to 5.4 min each on 16 vCPUs.", "Together these used 28 vCPU-hours.", "Its runs, timed or not, include those on the perfect crystal, but not any shared ones behind its element's energy."]}}